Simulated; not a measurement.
{"formula": "Ba2LaGaSe5", "space_group": "P-1", "property": "dielectric response", "method": {"name": "r²SCAN perturbation theory for the field, and r²SCAN+rVV10 finite displacements for the vibrations, at 0 K", "program": "dft", "known_error": "In our tests against measurements, in r²SCAN, electronic permittivities of main-group and closed-shell compounds were typically 4% too high (65 crystals), and static ones under 20 were 4% off (85, mostly measured at room temperature)."}, "notes": ["The indices and the reflectance, at normal incidence, hold well below the gap and above the vibrations, and the polarisability is by Clausius and Mossotti's relation. A single permittivity is a mean over directions, and the single index and the reflectance follow from the mean electronic permittivity. The principal indices are listed lowest first, and the birefringence is their spread.", "Tensors have x along a and y in the plane of a and b, and a Born tensor is that of the atom at its site's listed position, with a row for each direction of the field. An element's sites are numbered in the structure's order.", "The listed frequencies are harmonic, at Γ and transverse, with each degenerate set given once. Stability away from Γ wasn't calculated.", "The remaining notes are on the crystal's structure and ground state.", "The gap in r²SCAN+rVV10 is typically 20 to 30% too narrow, by our tests."], "caution": "The crystal's structure or ground state is in some doubt; see the notes after the results.", "structure": {"cell": {"a": 7.316, "b": 8.922, "c": 9.604, "alpha": 103.99, "beta": 102.88, "gamma": 107.94}, "sites": [["Ba", "2i", 0.1353, 0.4789, 0.2997], ["Ba", "2i", 0.1652, 0.9931, 0.298], ["La", "2i", 0.4962, 0.2338, 0.9959], ["Ga", "2i", 0.3006, 0.3687, 0.6837], ["Se", "2i", 0.0154, 0.7641, 0.51], ["Se", "2i", 0.1899, 0.9046, 0.9431], ["Se", "2i", 0.1958, 0.4018, 0.9154], ["Se", "2i", 0.479, 0.6437, 0.6794], ["Se", "2i", 0.488, 0.1878, 0.6737]], "relaxed_in": "r²SCAN+rVV10", "starting_structure": "a guess, made by putting other elements into another crystal's structure, and relaxing or resizing it with learned potentials"}, "values": {"static_permittivity": 12.5, "electronic_permittivity": 5.64, "ionic_permittivity": 6.86, "refractive_index": 2.37, "principal_refractive_indices": [2.336, 2.377, 2.411], "birefringence": 0.075, "reflectance_below_the_gap": 0.166, "electronic_polarisability_Å3_per_formula_unit": 39.7, "static_permittivity_tensor": [[12.2, -0.3, -0.1], [-0.3, 12.8, -0.1], [-0.1, -0.1, 12.4]], "electronic_permittivity_tensor": [[5.49, -0.1, 0.03], [-0.1, 5.78, 0], [0.03, 0, 5.65]], "born_charges_e": [{"site": "Ba1", "mean": 2.66, "tensor": [[2.98, -0.02, 0.02], [0.11, 2.39, -0.07], [-0.13, -0.22, 2.61]]}, {"site": "Ba2", "mean": 2.85, "tensor": [[2.76, 0.16, -0.19], [0.03, 2.99, 0.06], [-0.28, 0.1, 2.8]]}, {"site": "La", "mean": 3.67, "tensor": [[2.99, -0.5, 0.08], [-0.49, 4.4, 0.01], [0.23, 0.04, 3.62]]}, {"site": "Ga", "mean": 2.22, "tensor": [[2.15, -0.12, 0.01], [-0.11, 2.36, -0.05], [0.09, 0.03, 2.14]]}, {"site": "Se1", "mean": -1.95, "tensor": [[-1.87, 0.02, 0.12], [0.04, -1.89, 0.05], [0.12, 0.03, -2.08]]}, {"site": "Se2", "mean": -2.6, "tensor": [[-2.63, 0.15, -0.35], [0.16, -3.24, -0.16], [-0.4, -0.13, -1.93]]}, {"site": "Se3", "mean": -2.33, "tensor": [[-2.14, 0.19, 0.08], [0.17, -2.46, 0.03], [-0.01, 0.01, -2.39]]}, {"site": "Se4", "mean": -2.24, "tensor": [[-1.83, -0.38, 0.17], [-0.43, -2.54, -0.16], [0.24, -0.04, -2.36]]}, {"site": "Se5", "mean": -2.27, "tensor": [[-2.42, 0.5, 0.06], [0.52, -2.01, 0.29], [0.15, 0.18, -2.39]]}], "infrared_active_frequencies_cm-1": [56, 59, 65, 73, 80, 87, 92, 96, 100, 101, 107, 115, 118, 123, 133, 138, 143, 154, 159, 163, 186, 210, 239, 272], "permittivity_that_each_adds": [0.25, 0.32, 0.13, 0.22, 0.19, 0.2, 0.91, 0.34, 0.17, 0.44, 0.21, 0.26, 0.15, 0.18, 0.06, 1.19, 0.11, 0.43, 0.37, 0.21, 0.05, 0.21, 0.18, 0.08], "other_optical_frequencies_cm-1": [50, 54, 61, 62, 67, 69, 77, 79, 83, 94, 96, 101, 103, 110, 112, 125, 128, 136, 142, 147, 152, 161, 164, 186, 218, 242, 271], "highest_polar_longitudinal_frequency_cm-1": 280}, "ground_state": {"method": "r²SCAN+rVV10", "program": "dft", "energy_above_hull_meV_per_atom": 8, "magnetic_order": "none"}, "notes_on_the_results": {"notes": ["Of the 6.86 that the ions add to the mean permittivity, 1.19 comes from the vibration at 138 cm⁻¹ (kinetic energy 65% Se, 20% La and 13% Ba) and 0.91 from that at 92 cm⁻¹ (40% Ba, 39% Se and 19% Ga). The lowest vibration that adds 0.1 or more is at 56 cm⁻¹ (62% Ba, 24% Se and 13% La), and adds 0.25. The polar vibrations' mean frequency, weighted by what each adds and taken over inverse squares, is 100 cm⁻¹.", "The lowest optical vibration's kinetic energy is 46% Ba and 38% Se, and the highest one's 58% Ga and 41% Se.", "The structure's symmetry forbids piezoelectricity.", "The remaining notes are on the crystal's structure and ground state.", "The crystal lies 8 meV per atom above another structure of this formula, one from OQMD in space group Pnma."]}, "run_times": {"this_property": ["r²SCAN+rVV10 finite-difference Γ-point phonons with their ground state (18 atoms, 36 k-points): 23 min on 16 vCPUs (Intel Xeon).", "r²SCAN DFPT permittivity and Born charges with their ground state (18 atoms, 36 k-points, further k-points of its own for the field's response): 2.6 min on 16 vCPUs (Intel Xeon).", "Together these used 6.8 vCPU-hours."]}}